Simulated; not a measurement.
{"formula": "YBiTe3", "space_group": "P2_1/m", "property": "electric field gradients and quadrupole couplings", "method": {"name": "r²SCAN+rVV10", "program": "dft", "known_error": "In our tests on 74 crystals, 83 quadrupole couplings of various elements lay typically 10% from the measured ones, and within 25% four times in five, though small ones can be far off."}, "notes": ["The gradients are for atoms at rest. Vzz is the tensor's principal value of largest size. A coupling is the size of eQVzz/h, for the isotope's tabulated quadrupole moment Q (Stone, IAEA, INDC(NDS)-0833, 2021, and for Bi arXiv:2503.19488). A site's number counts its element's sites in the structure's order. The gradients are calculated with harder PAW data than usual, which can change the gradients at elements other than Bi by about a tenth.", "Spin–orbit coupling is left out, which can move the gradients at and beside Bi and Te. In our tests it moved some heavy elements' by next to nothing, and Bi's in Bi₂Se₃ by over half.", "The remaining notes are on the crystal's structure and ground state.", "The ground state's two gaps alone don't show whether spin–orbit coupling has inverted the bands.", "Without spin–orbit coupling, the gap in r²SCAN+rVV10 of a compound of Pb, Bi or Po can be far wider than the real one, as it is in PbTe and Bi₂Te₃.", "With spin–orbit coupling a gap in r²SCAN+rVV10 is usually too narrow, unless the bands are inverted, so it needn't be nearer the real one than the gap without."], "caution": "The crystal's structure or ground state is in some doubt; see the notes after the results.", "values": {"sites": {"Y": {"Vzz_1e21_V_per_m2": -0.37, "asymmetry": 0.64}, "Bi": {"Vzz_1e21_V_per_m2": 5.5, "asymmetry": 0.69, "Vzz_axis": "towards a neighbouring Te", "isotope": "209Bi", "quadrupole_coupling_size_MHz": 56.1, "highest_NQR_line_MHz": 8.97}, "Te1": {"Vzz_1e21_V_per_m2": -12.9, "asymmetry": 0.53}, "Te2": {"Vzz_1e21_V_per_m2": -11.3, "asymmetry": 0.25}, "Te3": {"Vzz_1e21_V_per_m2": 15.4, "asymmetry": 0.38}}}, "structure": {"cell": {"a": 7.573, "b": 4.362, "c": 11.111, "beta": 101.67}, "sites": [["Y", "2e", 0.2341, 0.25, 0.4897], ["Bi", "2e", 0.3564, 0.25, 0.8558], ["Te", "2e", 0.5407, 0.25, 0.3454], ["Te", "2e", 0.7558, 0.25, 0.9869], ["Te", "2e", 0.9704, 0.25, 0.6698]], "relaxed_in": "r²SCAN+rVV10", "starting_structure": "a calculated one from the Alexandria database"}, "ground_state": {"method": "r²SCAN+rVV10", "program": "dft", "energy_above_hull_meV_per_atom": 32, "magnetic_order": "none"}, "notes_on_the_results": {"notes": ["By Löwdin's projections, Bi's p orbital along the axis of Vzz holds 0.84 electrons, and the two across it 0.85 each on average. These counts move charge from anions to cations, so they compare only between sites with like neighbours, and to about 0.03 electron. In our tests an imbalance of under 0.2 electron followed the gradient poorly.", "The remaining notes are on the crystal's structure and ground state.", "Another structure of this formula, one from the Materials Project in space group R3m, lies 6 meV per atom below the crystal."]}, "run_times": {"this_property": ["r²SCAN+rVV10 single point with electric field gradients (10 atoms, 120 k-points, 800 eV cutoff): 28 s on 16 vCPUs (AMD EPYC).", "r²SCAN+rVV10 single point (10 atoms, 120 k-points): 16 s on 16 vCPUs (AMD EPYC).", "Together these used 12 vCPU-minutes."]}}